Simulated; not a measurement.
{"formula": "CaAcAl3O7", "space_group": "Cmm2", "property": "relaxed structure and formation energy", "method": {"name": "r²SCAN", "program": "dft", "known_error": "On oxides and halides in our tests, it missed measured formation enthalpies by 0.07 eV per atom and volumes by 1% on average."}, "notes": ["A learned potential took the relaxation's first steps, and DFT finished it. No distortion of lower symmetry was looked for, except any that an order of spins or orbitals brings, so the crystal may be unstable against one.", "The values with spin–orbit coupling rest on a further run, with no atom moved. All the others leave it out.", "The hull is built from a list of measured and predicted phases of these elements, in the same method. Most of those were relaxed by a learned potential and then loosely by DFT, which in a few left the potential's cell as it was.", "A label such as Al1 counts that element's sites, in the structure's order.", "The formation energy is relative to fcc Ca, fcc Al, fcc Ac and O₂ molecules.", "Actinium has no stable isotope, so this crystal is radioactive.", "The gap in r²SCAN is typically 20 to 30% too narrow, by our tests."], "values": {"formation_energy_eV_per_atom": -3.438, "energy_above_hull_meV_per_atom": 1, "cohesive_energy_eV_per_atom": 6.46, "band_gap_eV": 4.8, "gap_is_direct": false, "least_direct_gap_eV": 4.94, "density_g_per_cm3": 4.73, "volume_Å3_per_atom": 13.45, "magnetic_order": "none", "formation_energy_with_spin_orbit_eV_per_atom": -3.437, "band_gap_with_spin_orbit_eV": 4.75, "least_direct_gap_with_spin_orbit_eV": 4.89, "dimensions_of_bonding": 3, "is_polar": true, "nearest_neighbours_Å": {"Al–O": 1.73, "Ca–O": 2.42, "Ac–O": 2.51}, "neighbours": {"Ca": "8 O (6 at 2.42 to 2.49 and 2 at 3.02 Å)", "Al1, Al2 and Al3": "4 O at 1.73 to 1.77 Å [AlO₄ tetrahedron, angles 100 to 119°]", "Ac": "8 O at 2.51 to 2.86 Å", "O1": "2 Al at 1.74 Å (125° apart) and 2 Ca at 2.42 Å", "O2": "2 Al at 1.76 Å (137° apart) and 2 Ac at 2.61 Å", "O3": "1 Al at 1.74 Å, 1 Ca at 2.43 Å and 2 Ac at 2.69 Å", "O4": "1 Al at 1.73 Å, 2 Ca at 2.49 Å and 1 Ac at 2.51 Å", "O5": "2 Al at 1.75 and 1.77 Å (119° apart), 1 Ac at 2.54 Å and 1 Ca at 3.02 Å", "O6": "2 Al at 1.77 Å (118° apart), 1 Ca at 2.49 Å and 1 Ac at 2.86 Å"}, "shortest_distances_of_other_pairs_Å": {"Al–Al": 3.03, "Ca–Al": 3.13, "Al–Ac": 3.28, "Ca–Ca": 3.43, "Ac–Ac": 3.76}, "lowest_mixture_of_other_formulas": [{"formula": "CaAl2O4", "space_group": "P2_1/m", "share_of_atoms": 0.583, "formation_energy_eV_per_atom": -3.327, "structure_is_from": "the Materials Project"}, {"formula": "AcAlO3", "space_group": "Pm-3m", "share_of_atoms": 0.417, "formation_energy_eV_per_atom": -3.597, "structure_is_from": "the Materials Project"}], "energy_above_that_mixture_meV_per_atom": 1}, "structure": {"cell": {"a": 10.909, "b": 11.333, "c": 5.221}, "sites": [["Ca", "4d", 0.1573, 0, 0], ["Al", "4c", 0.25, 0.25, 0.469], ["Al", "4d", 0.35, 0, 0.445], ["Al", "4e", 0, 0.1364, 0.5189], ["Ac", "4e", 0, 0.334, 0.9768], ["O", "2a", 0, 0, 0.6719], ["O", "2b", 0, 0.5, 0.3224], ["O", "4d", 0.3524, 0, 0.7773], ["O", "4e", 0, 0.1344, 0.1868], ["O", "8f", 0.124, 0.2127, 0.6601], ["O", "8f", 0.2122, 0.3757, 0.2843]], "relaxed_in": "r²SCAN", "before_relaxation": {"source": "a guess, made by putting other elements into another crystal's structure, and relaxing or resizing it with learned potentials", "space_group": "Cmm2", "cell": {"a": 10.955, "b": 11.282, "c": 5.205}, "sites": [["Ca", "4d", 0.158, 0, 0], ["Al", "4c", 0.25, 0.25, 0.4696], ["Al", "4d", 0.3496, 0, 0.4471], ["Al", "4e", 0, 0.1365, 0.518], ["Ac", "4e", 0, 0.3327, 0.9784], ["O", "2a", 0, 0, 0.6729], ["O", "2b", 0, 0.5, 0.3285], ["O", "4d", 0.3519, 0, 0.7796], ["O", "4e", 0, 0.134, 0.1854], ["O", "8f", 0.1233, 0.2142, 0.659], ["O", "8f", 0.214, 0.3763, 0.2839]]}}, "notes_on_the_results": {"notes": ["Through its 8 O, Ca shares a face with 1 Ca, edges with 3 Al and 4 Ac, and corners with 7 Al. Through its 4 O, Al1 shares corners with 4 Ca, 4 Al (Al–O–Al 118 to 119°) and 4 Ac. Through its 4 O, Al2 shares edges with 1 Ca and 2 Ac, and corners with 1 Ca, 3 Al (Al–O–Al 118 to 137°) and 2 Ac. Through its 4 O, Al3 shares edges with 2 Ca and 1 Ac, and corners with 2 Ca, 3 Al (Al–O–Al 119 to 125°) and 1 Ac. Through its 8 O, Ac shares a face with 1 Ac, edges with 4 Ca and 3 Al, and corners with 7 Al.", "Another structure of this formula, one built by analogy with a form of CaLaAl₃O₇, in space group P2_1, lies 2 meV per atom above the crystal, which counts as a tie, and has nearly the same volume.", "The relaxed crystal is itself among the listed phases, one built by analogy with a form of CaLaAl₃O₇.", "No moments survive from a start with parallel spins.", "The band gap is indirect, from the zone-boundary point k = (0, 1, 0.5) to Γ. The least direct gap lies at Γ. Here k is in the reciprocal axes of the conventional cell."]}, "run_times": {"relaxation_and_ground_state": ["The learned potential PET-MAD, first guess at the structure, which DFT may not use (24 atoms): 11 s on 4 vCPUs (AMD EPYC).", "r²SCAN single point, 2 runs (24 atoms): 27 s (24 k-points) and 86 s (32 k-points, spin-polarised) on 4 vCPUs (Intel Xeon).", "r²SCAN single point (24 atoms, 128 k-points): 24 s on 16 vCPUs (Intel Xeon).", "r²SCAN relaxation (24 atoms, 32 k-points, 8 steps): 59 s on 16 vCPUs (Intel Xeon).", "r²SCAN single point with band energies, 2 runs (24 atoms, 32 k-points): 26 s (bands at 31 k-points) and 33 s (bands at 58 k-points) on 16 vCPUs (Intel Xeon).", "r²SCAN single point with band energies (24 atoms, 32 k-points, bands at 18 k-points): 72 s on 4 vCPUs (Intel Xeon).", "r²SCAN+SOC single point with band energies (24 atoms, 24 k-points, bands at 12 k-points): 93 s on 16 vCPUs (Intel Xeon).", "Together these used 76 vCPU-minutes."]}}